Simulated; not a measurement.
{"formula": "ScWN3", "space_group": "R3c", "property": "point defect", "of": {"defect": "interstitial N"}, "method": {"name": "r²SCAN supercell at one k-point, searched from several starting structures in PBEsol, relaxed in VASP, given its energies by single points in our DFT code, corrected for its size, and set against HSE06's band edges", "program": "VASP 6.6.1 for the supercells' structures, with our DFT code for their energies, our DFT code for the band edges and the permittivity, and pydefect 0.10.1 for the correction", "known_error": "This sort of defect wasn't checked systematically, but donors' levels deeper than 0.1 eV were 0.4 eV from measured ones on average, and anion vacancies' 0.6 eV; formation energies were 0.5 eV off for Schottky and Frenkel pairs, nearly all in halides, and a like calculation of neutral oxygen vacancies was 0.8 eV off. All those tests but the oxygen vacancies' had VASP's energies for the supercells, and not our DFT code's. The cells weren't relaxed again in our DFT code, which would usually change the energies only slightly. A capture's relaxation and emission peak are more sensitive to that."}, "notes": ["Charges from +5 to −3 were calculated, in a supercell of 80 atoms whose images lie 10.6 Å apart. There, at one mean-value k-point, away from Γ, VASP relaxed 31 defect structures with PBEsol, and then, with r²SCAN, the best at each charge that the defect held. A relaxation stops, often at its first step in the second functional, once it is predicted to gain under 4 meV more in the first or 8 meV in the second, and that gain is counted. One that runs out of steps may have up to 50 meV left. The size correction (after Kumagai and Oba) uses a static permittivity of 23 to 90 by axis.", "The remaining notes are on the crystal's structure and ground state.", "The gap in r²SCAN is typically 20 to 30% too narrow, by our tests.", "With spin–orbit coupling a gap in r²SCAN is usually too narrow, so it needn't be nearer the real one than the gap without."], "caution": "Some of these results are doubtful; see the notes after them.", "structure": {"cell": {"a": 5.318, "c": 14.16}, "sites": [["Sc", "6a", 0, 0, 0], ["W", "6a", 0, 0, 0.2207], ["N", "18b", 0.0545, 0.3402, 0.2782]], "relaxed_in": "r²SCAN", "starting_structure": "a calculated one from the Alexandria database"}, "values": {"host_band_gap_eV": 2.44, "stable_charges": null, "transition_levels": [{"charges": "+5/+1", "above_valence_band_eV": null, "below_conduction_band_eV": null}, {"charges": "+1/-1", "above_valence_band_eV": 1.77, "below_conduction_band_eV": 0.67}], "formation_energy_with_fermi_level_at_valence_band_top_eV": {"+5": -5.55, "+4": null, "+3": -1.94, "+2": null, "+1": 1.26, "0": 3.09, "-1": 4.8, "-3": 10.52}, "formation_energy_with_fermi_level_in_mid_gap_eV": 0.54, "growth_for_these_energies": {"chemical_potentials_from_elements_at_0_K_eV": {"N": 0.0}, "in_equilibrium_with": ["the phases into which the crystal would decompose, in its place"]}}, "ground_state": {"method": "r²SCAN", "program": "our DFT code", "energy_above_hull_meV_per_atom": 49, "magnetic_order": "none"}, "notes_on_the_results": {"notes": ["Aligned by the mean electrostatic potential, HSE06's valence-band top lies 0.42 eV below r²SCAN's, and its conduction-band bottom 0.27 eV above r²SCAN's, whose gap is 1.75 eV with the supercell's settings. These values leave out spin–orbit coupling, which narrows the ground state's gap by 0.11 eV. Unless it is said below, a deep level stays put while those edges move, so its depth changes by that edge's shift.", "The formation energies and levels are from single points in our DFT code with r²SCAN, at the same k-point, on the structures that VASP relaxed: the perfect cell's and the defect's at charges of +5, +4, +3, +2, +1, 0, −1 and −3. The elements' energies are our DFT code's too, as the chemical potentials are. The structures, the spins, the orbitals that decide which states count and the relaxation that follows a capture are VASP's. So are r²SCAN's own gap and band edges above.", "The level (+1/−1) takes more than one electron at once, but there the charge 0 lies 0.06 eV higher, so near that a negative U isn't shown.", "At a charge of −1, it has 1 N at 1.44 Å. At a charge of +1, it has 2 N at 1.47 Å. At a charge of +5, it has 3 N at 1.32 to 1.36 Å.", "At a charge of +3 it or the atoms near it can rearrange, but the best such structure that was found misses being stable by 0.20 eV where it comes nearest: it has 2 N at 1.33 to 1.38 Å.", "By these energies the crystal can't form from N₂ at 1000 K and 1 bar (−1.03 eV for N), so, of the growths that its competing phases allow, the one that needs the least of that gas is taken, whether or not it is the best. These energies put the crystal 48 meV per atom above its competing phases of other formulas, so it is taken as level with them, which narrows the chemical potentials' range or fixes them.", "At a charge of +5 the correction for the cell's size is 0.5 eV. It takes the charge as a point, and hasn't been tested here at so high a charge, so what rests on that state is less sure than usual.", "With the Fermi level near enough to the valence-band top its energy is below zero, so it would form until it had pushed the Fermi level back.", "Each charge's spin was chosen at a k-point that splits degenerate levels, and in PBEsol unless another came close there, so a higher one may be the true one. Only its likeliest places were calculated, so a lower one may have been missed. Only the nearest neighbours are listed, so longer bonds may be left out. HSE06 often makes so wide a gap too narrow, by a few tenths of an eV or, in the widest, by over 2 eV, so levels may lie further from one edge or both than is given, and one just inside the true gap may be missed. The edges' error also passes into the formation energies of charged states, and of those with a shallow or localised carrier.", "At some charges this defect may be lower with a carrier that traps itself beside it, since such a trap wasn't sought at every charge. So the values that this is likeliest to change aren't given, and the others are for the structures that were found."]}, "run_times": {"this_property": ["Our DFT code, r²SCAN single point (10 atoms, 108 k-points): 9 s on 4 vCPUs (AMD EPYC).", "Our DFT code, HSE06 single point with band energies (10 atoms, 108 k-points, bands at 4 k-points): 41 s on 16 vCPUs (AMD EPYC).", "Our DFT code, r²SCAN single point with band energies (10 atoms, 196 k-points, bands at 4 k-points): 10 s on 4 vCPUs (AMD EPYC).", "Our DFT code, r²SCAN DFPT Γ-point phonons, permittivity and Born charges with their ground state (10 atoms, 5×5×5 k-mesh, further k-points of its own for the field's response): 23 s on 16 vCPUs (AMD EPYC).", "pydefect, finite-size charge corrections, 38 runs: 2 to 5 s each on 4 vCPUs, summing to 1.8 min.", "Our DFT code, r²SCAN single point, 9 runs (1 k-point): from 29 s (80 atoms) to 2.0 min (81 atoms, spin-polarised, charged cell) on 4 vCPUs (Intel Xeon), summing to 12 min.", "Its runs, timed or not, include those on the perfect crystal, and any on an element, but not those behind its hull of competing phases."]}}